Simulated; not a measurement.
{"formula": "Cs2TlMoBr6", "space_group": "Fm-3m", "property": "Bader charges", "method": {"name": "r²SCAN+U+rVV10 (U = 2.7 eV on Mo), with Bader's analysis of the density", "program": "our DFT code", "known_error": "In our tests on over 100 crystals, our DFT code's and VASP's mean charges of an element differed by 0.01 e in the median, and by about 0.3 e at most, in perchlorates, where our DFT code's match a calculation with all the electrons."}, "notes": ["A Bader charge is not an oxidation state: in a salt it's usually smaller, and in an alloy it also counts how the atoms share the space.", "Our own script averages the atoms' charges, and gives any maximum of the density on a bond between two like atoms of a non-metal or metalloid to those atoms.", "The values leave out spin–orbit coupling.", "The remaining notes are on the crystal's structure and ground state.", "r²SCAN+U+rVV10 can choose the wrong magnetic order, or give one to a crystal that really has none."], "caution": "The crystal's structure or ground state is in some doubt; see the notes after the results.", "structure": {"cell": {"a": 11.384}, "sites": [["Cs", "8c", 0.25, 0.25, 0.25], ["Tl", "4a", 0, 0, 0], ["Mo", "4b", 0.5, 0.5, 0.5], ["Br", "24e", 0.2705, 0, 0]], "relaxed_in": "r²SCAN+U+rVV10 (U = 2.7 eV on Mo)", "starting_structure": "a calculated one from the Open Quantum Materials Database"}, "values": {"mean_charges_e": {"Cs": 0.88, "Tl": 0.7, "Mo": 1.53, "Br": -0.67}, "mean_basin_volumes_Å3": {"Cs": 42.7, "Tl": 28.1, "Mo": 15.2, "Br": 39.8}}, "ground_state": {"method": "r²SCAN+U+rVV10", "program": "our DFT code", "energy_above_hull_meV_per_atom": 27, "magnetic_order": "antiferromagnetic"}, "notes_on_the_results": {"notes": ["The remaining notes are on the crystal's structure and ground state.", "The gap in r²SCAN+U+rVV10 may be too narrow, but a U on Mo or W can also open a gap in a crystal that is really a metal."]}, "run_times": {"this_property": ["Our DFT code, r²SCAN+U+rVV10 single point with Bader charges (20 atoms, 64 k-points, spin-polarised): 55 s on 16 vCPUs (Intel Xeon)."]}}